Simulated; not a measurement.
{"formula": "LiPtF5", "space_group": "C2/c", "property": "electric field gradients and quadrupole couplings", "method": {"name": "r²SCAN", "program": "dft", "known_error": "In our tests on 74 crystals, 83 quadrupole couplings of various elements lay typically 10% from the measured ones, and within 25% four times in five, though small ones can be far off."}, "notes": ["The gradients are for atoms at rest. Vzz is the tensor's principal value of largest size. A coupling is the size of eQVzz/h, for the isotope's tabulated quadrupole moment Q (Stone, IAEA, INDC(NDS)-0833, 2021). A site's number counts its element's sites in the structure's order.", "Spin–orbit coupling is left out, which can move the gradients at and beside Pt. In our tests it moved some heavy elements' by next to nothing, and Bi's in Bi₂Se₃ by over half."], "caution": "The crystal's structure or ground state is in some doubt; see the notes after the results.", "values": {"sites": {"Li": {"Vzz_1e21_V_per_m2": 0.074, "asymmetry": 0.76, "Vzz_axis": "at 45° to its shortest bond (to F)", "isotope": "7Li", "quadrupole_coupling_size_MHz": 0.072, "highest_NQR_line_MHz": 0.039}, "Pt": {"Vzz_1e21_V_per_m2": null}, "F1": {"Vzz_1e21_V_per_m2": 23.7, "asymmetry": 0.64}, "F2": {"Vzz_1e21_V_per_m2": 23.3, "asymmetry": 0.05}, "F3": {"Vzz_1e21_V_per_m2": 23.1, "asymmetry": 0.03}}}, "structure": {"cell": {"a": 7.782, "b": 7.367, "c": 7.337, "beta": 117.21}, "sites": [["Li", "4e", 0, 0.4119, 0.25], ["Pt", "4a", 0, 0, 0], ["F", "4e", 0, 0.9013, 0.25], ["F", "8f", 0.0492, 0.2497, 0.4598], ["F", "8f", 0.2262, 0.4516, 0.8489]], "relaxed_in": "r²SCAN", "starting_structure": "a calculated one from the Alexandria database"}, "ground_state": {"method": "r²SCAN", "program": "dft", "energy_above_hull_meV_per_atom": 44, "magnetic_order": "none"}, "notes_on_the_results": {"notes": ["In 10²¹ V/m², Vzz comes out as +35.0 (asymmetry 0.17) at Pt. That isn't given as a value, since it's what is left of large parts that cancel, on which our codes have disagreed.", "The remaining notes are on the crystal's structure and ground state.", "In our tests on compounds of Rh, Ir, Pd, Pt or Au with oxygen or a halogen, so narrow a gap in r²SCAN was typically 45 to 65% narrower than HSE06's, which may itself be too wide."]}, "run_times": {"this_property": ["r²SCAN single point with electric field gradients (14 atoms, 243 k-points): 7 s on 16 vCPUs (Intel Xeon)."]}}